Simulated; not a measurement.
{"formula": "Nb2Ru2Zn", "space_group": "Cmcm", "property": "electric field gradients and quadrupole couplings", "method": {"name": "r²SCAN", "program": "dft", "known_error": "In our tests on 74 crystals, 83 quadrupole couplings of various elements lay typically 10% from the measured ones, and within 25% four times in five, though small ones can be far off."}, "notes": ["The gradients are for atoms at rest. Vzz is the tensor's principal value of largest size. A coupling is the size of eQVzz/h, for the isotope's tabulated quadrupole moment Q (Stone, IAEA, INDC(NDS)-0833, 2021). A site's number counts its element's sites in the structure's order."], "caution": "Some of these results are doubtful; see the notes after them.", "structure": {"cell": {"a": 3.199, "b": 21.944, "c": 4.353}, "sites": [["Nb", "4c", 0, 0.0545, 0.25], ["Nb", "4c", 0, 0.2445, 0.25], ["Ru", "4c", 0, 0.4539, 0.25], ["Ru", "4c", 0, 0.6474, 0.25], ["Zn", "4c", 0, 0.8523, 0.25]], "relaxed_in": "r²SCAN", "starting_structure": "a calculated one from the Alexandria database"}, "values": {"sites": {"Nb1": {"Vzz_1e21_V_per_m2": 2.39, "asymmetry": 0.36, "Vzz_axis": "along c", "isotope": "93Nb", "quadrupole_coupling_size_MHz": 18.5, "highest_NQR_line_MHz": 3.05}, "Nb2": {"Vzz_1e21_V_per_m2": 4.15, "asymmetry": 0.34, "Vzz_axis": "along c", "isotope": "93Nb", "quadrupole_coupling_size_MHz": 32.1, "highest_NQR_line_MHz": 5.3}, "Ru1": {"Vzz_1e21_V_per_m2": 5.63, "asymmetry": 0.56, "isotope": "101Ru", "quadrupole_coupling_size_MHz": 62.6, "highest_NQR_line_MHz": 17.8}, "Ru2": {"Vzz_1e21_V_per_m2": -6.2, "asymmetry": 0.22, "isotope": "101Ru", "quadrupole_coupling_size_MHz": 69.0, "highest_NQR_line_MHz": 20.5}, "Zn": {"Vzz_1e21_V_per_m2": -1.92, "asymmetry": 0.53, "isotope": "67Zn", "quadrupole_coupling_size_MHz": 5.67, "highest_NQR_line_MHz": 1.62}}}, "ground_state": {"method": "r²SCAN", "program": "dft", "energy_above_hull_meV_per_atom": 83, "magnetic_order": "none"}, "notes_on_the_results": {"notes": ["By Löwdin's projections, Nb1's d orbitals hold 4.17 electrons, and dxy + dx²−y² − (dxz + dyz)/2 − dz² is +0.07, with z along the axis of Vzz; Nb2's d orbitals hold 4.47 electrons, and dxy + dx²−y² − (dxz + dyz)/2 − dz² is −0.22, with z along the axis of Vzz. These counts move charge from anions to cations, so they compare only between sites with like neighbours, and to about 0.03 electron. A positive imbalance makes Vzz more positive, but uneven p orbitals, which aren't counted, often outweigh it.", "At Ru1, Ru2 and Zn, a coarser mesh of k-points may change the gradient by up to a quarter, or by 0.04 × 10²¹ V/m² where it is small."]}, "run_times": {"this_property": ["r²SCAN single point with electric field gradients, 2 runs (10 atoms): 21 s (1,280 k-points) and 29 s (2,700 k-points) on 16 vCPUs (AMD EPYC).", "r²SCAN single point (10 atoms, 720 k-points): 58 s on 4 vCPUs (AMD EPYC).", "Together these used 17 vCPU-minutes."]}}